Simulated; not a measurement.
{"formula": "Mg2SiO4", "space_group": "Imma", "property": "doping limits", "method": {"name": "r²SCAN supercells of the charged native defects, at one k-point, corrected for their size, and set against HSE06's band edges", "program": "VASP 6.6.1, with our DFT code for the band edges and the permittivity, and pydefect 0.10.1 for the correction", "known_error": "Where two crystals' limits differed by 0.75 eV or more, the one with the lower value had reached the higher measured carrier density in 26 of 26 p-type pairs, mostly against three oxides, and 36 of 47 n-type ones, and in wide gaps the limits can be too hopeful by 0.7 eV or more."}, "notes": ["The limits are from vacancies of Mg, Si and O; the vacancy of a whole Si₂O₇ ion; interstitial Mg, Si and O; the antisites O on Mg, O on Si, Mg on O, Si on O, Si on Mg and Mg on Si. Of the sites of O, only three were calculated. Net charges are in brackets, with any spin. With its electrons paired, each is taken at its usual charges, or, if it has none, at growing charges of both signs, up to one that is too great for it, and beyond 4 only as far as its ions' full charges lead. Unpaired electrons are tried where one of those states has a level for them. A listed state needn't be the defect's stable one anywhere in the gap, and at a high charge may include carriers that the host traps beside it. No molecular ion was calculated as an interstitial. The supercell has 112 atoms, and its images lie 10.0 Å apart. There, at one mean-value k-point, away from Γ, VASP relaxed 140 defect structures with PBEsol, and then, with r²SCAN, each defect's best at each charge that it held. A relaxation stops, often at its first step in the second functional, once it is predicted to gain under 4 meV more in the first or 8 meV in the second, and that gain is counted. One that runs out of steps may have up to 50 meV left. The size correction (after Kumagai and Oba) uses a static permittivity of 7.4 to 7.9 by axis.", "A limit is the Fermi level at which the first of these native defects costs nothing, and says nothing of whether a dopant dissolves or is shallow.", "The remaining notes are on the crystal's structure and ground state.", "The measured crystal that matches it was made under high pressure, and may be only metastable at normal pressure.", "A real form can lie above another if it is made at high pressure or temperature. DFT can also misrank two forms, as r²SCAN puts rutile above anatase, and hcp Co above bcc.", "The gap in r²SCAN is typically 20 to 30% too narrow, by our tests."], "caution": "Some of these results are doubtful; see the notes after them.", "values": {"host_band_gap_eV": 6.63, "p_type_limit_above_valence_band_eV": null, "growth_for_these_limits": "the best for each doping"}, "structure": {"cell": {"a": 5.7, "b": 11.439, "c": 8.248}, "sites": [["Mg", "4a", 0, 0, 0], ["Mg", "4e", 0, 0.25, 0.0289], ["Mg", "8g", 0.25, 0.6275, 0.25], ["Si", "8h", 0, 0.1198, 0.3831], ["O", "4e", 0, 0.25, 0.2828], ["O", "4e", 0, 0.25, 0.7826], ["O", "8h", 0, 0.0098, 0.2553], ["O", "16j", 0.239, 0.1227, 0.4926]], "relaxed_in": "r²SCAN", "starting_structure": "a measured one from the Crystallography Open Database"}, "ground_state": {"method": "r²SCAN", "program": "our DFT code", "energy_above_hull_meV_per_atom": 38, "magnetic_order": "none"}, "notes_on_the_results": {"notes": ["Aligned by the mean electrostatic potential, HSE06's valence-band top lies 0.90 eV below r²SCAN's, and its conduction-band bottom 0.18 eV above r²SCAN's, whose gap is 5.56 eV with the supercell's settings. HSE06 can make a gap this wide too narrow, and both limits too hopeful. In our tests the limits were up to 0.7 eV too hopeful in main-group oxides and nitrides, and the gaps fell shortest in salts, while those of titanates and a tantalate were about right. The chemical potentials are bounded by the crystal's competing phases, calculated in our DFT code with r²SCAN at 0 K, and by O₂ at 1000 K and 1 bar, with free energies from CODATA and the NIST-JANAF tables. Any lower form of its own formula is ignored. These energies put the crystal 11 meV per atom above its competing phases of other formulas, which is within the functional's error, so it is taken as level with them, which narrows the chemical potentials' range or fixes them.", "p-type limit: not settled, since a calculation gave no energy for interstitial Si (4+), which might pin first. The structures that did settle put it at 0.93 eV or more, counted from the valence-band top into the gap. With the Fermi level at that value, Si on Mg (2+) costs nothing. This is with chemical potentials, counted from the elements at 0 K, of −4.80 eV for Mg, −6.89 eV for Si and −1.22 eV for O, in equilibrium with solid Mg₁₄Si₅O₂₄, solid MgSiO₃ from the Materials Project and solid Mg₃₂Si₁₆O₆₃(O₂).", "In that growth, with the Fermi level at the valence-band top, the formation energies, in the order in which the donors would pin it, are −1.86 eV for Si on Mg (2+), −0.84 eV for the O vacancy (2+), −0.35 eV for interstitial Mg (2+), 0.16 eV for the Si₂O₇ vacancy (6+), 0.72 eV for Mg on O (4+), 2.64 eV for the Si₂O₇ vacancy (5+, spin 1/2), 3.29 eV for Si on O (6+), 2.57 eV for Mg on O (3+, spin 1/2), 3.90 eV for Si on O (4+), 4.97 eV for Si on O (5+, spin 1/2), 1.92 eV for the O vacancy (+, spin 1/2), 4.42 eV for O on Mg (2+), 6.86 eV for Si on O (3+, spin 1/2), 4.77 eV for Mg on O (2+), 2.96 eV for Si on Mg (+, spin 1/2), 6.94 eV for O on Si (2+, spin 1), 4.60 eV for O on Mg (+, spin 1/2), 9.58 eV for Si on O (2+), 5.82 eV for interstitial Mg (+, spin 1/2), 6.94 eV for O on Si (+, spin 1/2) and 14.12 eV for Si on O (+, spin 1/2). Where a defect costs more at a greater charge, by these energies it never takes that charge with the Fermi level in the gap. Si on Mg (2+) has 6 O at 1.75 to 1.93 Å, where Mg had 6 O at 2.02 to 2.12 Å.", "n-type limit: not settled, since a calculation gave no energy for interstitial O (2−), which might pin first. The structures that did settle put it at 1.93 eV or more, counted from the conduction-band bottom into the gap. With the Fermi level at that value, the Mg vacancy (2−) costs nothing. This is with chemical potentials, counted from the elements at 0 K, of −2.67 eV for Mg, −2.63 eV for Si and −3.35 eV for O, in equilibrium with solid Mg₁₄Si₅O₂₄, solid MgSiO₃ from the Materials Project and solid Mg₃₂Si₁₆O₆₃.", "In that growth, with the Fermi level at the conduction-band bottom, the formation energies, in the order in which the acceptors would pin it, are −3.87 eV for the Mg vacancy (2−), −3.21 eV for Mg on Si (2−), −2.83 eV for the Si vacancy (4−), −0.38 eV for O on Mg (4−), 0.39 eV for the Si vacancy (3−, spin 1/2), 2.48 eV for O on Si (6−), 1.27 eV for O on Mg (3−, spin 1/2), 2.17 eV for O on Si (4−), 3.37 eV for O on Si (5−, spin 1/2), 1.10 eV for the Mg vacancy (−, spin 1/2), 2.32 eV for O on Mg (2−), 4.18 eV for O on Si (3−, spin 1/2), 2.11 eV for Mg on Si (−, spin 1/2), 9.57 eV for Si on O (4−), 10.58 eV for Mg on O (4−), 9.08 eV for Si on O (3−, spin 1/2), 9.74 eV for Mg on O (3−, spin 1/2), 7.19 eV for O on Si (2−), 9.39 eV for Si on O (2−), 10.50 eV for Mg on O (2−), 5.91 eV for O on Mg (−, spin 1/2), 10.03 eV for Si on O (−, spin 1/2), 10.28 eV for Mg on O (−, spin 1/2) and 10.84 eV for O on Si (−, spin 1/2). Where a defect costs more at a greater charge, by these energies it never takes that charge with the Fermi level in the gap. For a lower form of O on Mg (4−) and a lower form of O on Si (6−) there is only a rough estimate from PBEsol, by which each would pin the Fermi level later. Around the Mg vacancy (2−), its 6 nearest O (at first 2.05 to 2.11 Å away) move about 0.1 Å outwards.", "O on Mg (4+), O on Mg (3+), O on Si (4+) and O on Si (3+) are left out, since each doesn't hold that charge here, and takes electrons from the valence band or from distant atoms. Whether a defect holds a charge was tested only in PBEsol or r²SCAN, so a state that is left out might be held with the Fermi level between r²SCAN's band edge and HSE06's. One of the runs for O on Mg (4−) gave no usable energy, so a cheaper form may have been missed. A hole or an electron in a wide orbital that is made of a band's own states is taken to move with that band's edge from r²SCAN to HSE06. The formation energies above include that change, which is 0.18 eV for interstitial Mg (+, spin 1/2) and 0.90 eV for Mg on Si (−, spin 1/2).", "The remaining notes are on the crystal's structure and ground state.", "The crystal lies 38 meV per atom above another structure of this formula, a measured one (COD 9014297) in space group Pnma."]}, "run_times": {"this_property": ["Our DFT code, r²SCAN single point (28 atoms, 32 k-points): 9 s on 4 vCPUs (Intel Xeon 6975P-C).", "Our DFT code, HSE06 single point (28 atoms, 32 k-points): 71 s on 16 vCPUs (AMD EPYC).", "Our DFT code, r²SCAN single point with band energies (28 atoms, 75 k-points, bands at 4 k-points): 12 s on 4 vCPUs (Intel Xeon 6975P-C).", "Our DFT code, r²SCAN DFPT Γ-point phonons, permittivity and Born charges with their ground state (28 atoms, 32 k-points, further k-points of its own for the field's response): 82 s on 4 vCPUs (AMD EPYC 9R05).", "pydefect, finite-size charge corrections, 183 runs: 2 to 4 s each on 4 vCPUs, summing to 6.7 min.", "Our DFT code, r²SCAN DFPT permittivity and Born charges with their ground state (28 atoms, 32 k-points, further k-points of its own for the field's response): 10 s on 16 vCPUs (AMD EPYC).", "Our DFT code, RPA@r²SCAN dielectric matrix at one q-point with its ground state (28 atoms, 3 k-points, 1,122 empty bands, 150 eV screening cutoff): 27 s on 16 vCPUs (AMD EPYC).", "Our DFT code, DD-RSH-CAM single point (28 atoms, 32 k-points): 57 s on 16 vCPUs (AMD EPYC).", "Its runs, timed or not, include those on the perfect crystal, and any on an element, but not those behind its hull of competing phases."]}}